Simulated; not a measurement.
{"formula": "ScMgIr", "space_group": "P-62m", "property": "relaxed structure and formation energy", "method": {"name": "r²SCAN", "program": "our DFT code", "known_error": "On alloys and other crystals with few anions or none in our tests, it missed measured formation enthalpies by 0.05 eV per atom and volumes by 1.5% on average. Its competing phases and elements may have used any of our builds. Put on one zero, their energies agreed within 0.13 meV per atom in nine of ten, but about one magnetic run in fifty ended in another state."}, "notes": ["A learned potential took the relaxation's first steps, and DFT finished it. No distortion of lower symmetry was looked for, except any that an order of spins or orbitals brings, so the crystal may be unstable against one.", "The values with spin–orbit coupling rest on a further run, with no atom moved. All the others leave it out. In our tests on six compounds, our DFT code and VASP differed by 0.01 eV per atom on average in the coupling's effect on the formation energy.", "The hull is built from a list of measured and predicted phases of these elements, in the same method. Most of those were relaxed by a learned potential and then loosely by DFT, which in a few left the potential's cell as it was.", "In our tests the cohesive energies of 22 transition metals missed by 0.4 eV per atom on average, and a compound carries its elements' errors in proportion.", "The states at the Fermi level are averaged over about 0.1 eV.", "A label such as Ir1 counts that element's sites, in the structure's order.", "The formation energy is relative to hcp Sc (ferromagnetic in r²SCAN, unlike the real metal; the moments lower that metal by about 40 meV per Sc atom), hcp Mg and fcc Ir.", "Our list of phases has no other structure of this formula, so none was compared."], "values": {"formation_energy_eV_per_atom": -0.654, "energy_above_hull_meV_per_atom": 94, "cohesive_energy_eV_per_atom": 4.94, "band_gap_eV": 0.0, "states_at_fermi_level_per_eV_per_atom": 0.45, "unenhanced_sommerfeld_coefficient_mJ_per_K2_per_mol_of_atoms": 1.05, "density_g_per_cm3": 7.94, "volume_Å3_per_atom": 18.22, "magnetic_order": "none", "formation_energy_with_spin_orbit_eV_per_atom": -0.631, "band_gap_with_spin_orbit_eV": 0.0, "states_at_fermi_level_with_spin_orbit_per_eV_per_atom": 0.46, "dimensions_of_bonding": 3, "is_polar": false, "nearest_neighbours_Å": {"Mg–Ir": 2.61, "Sc–Ir": 2.85}, "neighbours": {"Sc": "5 Ir (1 at 2.85 and 4 at 2.87 Å), 6 Mg (2 at 3.08 and 4 at 3.15 Å) and 4 Sc at 3.69 Å", "Mg": "4 Ir (2 at 2.61 and 2 at 2.67 Å), 2 Mg at 3.05 Å and 6 Sc (2 at 3.08 and 4 at 3.15 Å)", "Ir1": "6 Mg at 2.61 Å and 3 Sc at 2.85 Å", "Ir2": "3 Mg at 2.67 Å and 6 Sc at 2.87 Å"}, "shortest_distances_of_other_pairs_Å": {"Ir–Ir": 3.85}, "lowest_mixture_of_other_formulas": [{"formula": "ScIr", "space_group": "Pm-3m", "share_of_atoms": 0.667, "formation_energy_eV_per_atom": -1.122, "structure_is_from": "the Materials Project"}, {"formula": "Mg", "share_of_atoms": 0.333}], "energy_above_that_mixture_meV_per_atom": 94}, "structure": {"cell": {"a": 7.011, "c": 3.853}, "sites": [["Sc", "3f", 0.4063, 0, 0], ["Mg", "3g", 0.7488, 0, 0.5], ["Ir", "1a", 0, 0, 0], ["Ir", "2d", "1/3", "2/3", 0.5]], "relaxed_in": "r²SCAN", "before_relaxation": {"source": "a calculated one from the Alexandria database", "space_group": "P-62m", "cell": {"a": 7.095, "c": 3.825}, "sites": [["Sc", "3f", 0.4046, 0, 0], ["Mg", "3g", 0.7463, 0, 0.5], ["Ir", "1a", 0, 0, 0], ["Ir", "2d", "1/3", "2/3", 0.5]]}}, "notes_on_the_results": {"notes": ["No lower state came from starting with parallel or opposed spins."]}, "run_times": {"relaxation_and_ground_state": ["The learned potential PET-MAD, first guess at the structure, which DFT may not use (9 atoms): 17 s on 4 vCPUs (AMD EPYC).", "Our DFT code, r²SCAN single point, 11 runs: from 8 s (9 atoms, 225 k-points, light settings) to 35 s (18 atoms, 5×5×5 k-mesh, spin-polarised, light settings) on 4 vCPUs (AMD EPYC), summing to 3.2 min.", "Our DFT code, r²SCAN single point, 3 runs (18 atoms, spin-polarised, light settings): from 25 s to 36 s (both of those: 180 k-points) on 16 vCPUs (AMD EPYC), summing to 88 s.", "Our DFT code, r²SCAN relaxation (9 atoms, 270 k-points, 4 steps): 22 s on 4 vCPUs (AMD EPYC).", "Our DFT code, r²SCAN single point with band energies (9 atoms, 360 k-points, bands at 144 k-points): 12 s on 16 vCPUs (AMD EPYC).", "Our DFT code, r²SCAN single point with density of states (9 atoms, 128 k-points, 1,024-point k-mesh for the density of states): 18 s on 4 vCPUs (AMD EPYC).", "Our DFT code, r²SCAN+SOC single point with density of states (9 atoms, 128 k-points, 1,024-point k-mesh for the density of states): 18 s on 16 vCPUs (AMD EPYC).", "Together these used 48 vCPU-minutes."]}}